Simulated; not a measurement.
{"formula": "SrCa2BiN", "space_group": "P4/mmm", "property": "point defect", "of": {"defect": "Gd on Ca's site"}, "method": {"name": "r²SCAN+rVV10 supercell at one k-point, searched from several starting structures in PBEsol, relaxed in VASP, given its energies by single points in our DFT code, corrected for its size, and set against HSE06's band edges, with the 4f electrons of Gd held in the core, as many as Gd³⁺ has, but only in VASP", "program": "VASP 6.6.1 for the supercells' structures, with our DFT code for their energies, our DFT code for the band edges and the permittivity, and pydefect 0.10.1 for the correction", "known_error": "This sort of defect wasn't checked systematically, but donors' levels deeper than 0.1 eV were 0.4 eV from measured ones on average, and anion vacancies' 0.6 eV; any level at which the 4f shell of Gd gains or loses an electron is missing, and so is any charge that needs one; formation energies were 0.5 eV off for Schottky and Frenkel pairs, nearly all in halides, and a like calculation of neutral oxygen vacancies was 0.8 eV off. All those tests but the oxygen vacancies' had VASP's energies for the supercells, and not our DFT code's. The cells weren't relaxed again in our DFT code, which would usually change the energies only slightly."}, "notes": ["Charges from +1 to −1 were calculated, in a supercell of 50 atoms whose images lie 11.1 Å apart. There, at one mean-value k-point, away from Γ, VASP relaxed seven defect structures with PBEsol, and then, with r²SCAN+rVV10, the best at each charge that the defect held. A relaxation stops, often at its first step in the second functional, once it is predicted to gain under 4 meV more in the first or 8 meV in the second, and that gain is counted. One that runs out of steps may have up to 50 meV left. The size correction (after Kumagai and Oba) uses a static permittivity of 24 to 31 by axis, from our DFT code's perturbation theory with r²SCAN. That functional gives this crystal a direct gap of only 0.51 eV, so the permittivity is a rough one, from a coarse k-mesh that avoids the points of high symmetry.", "N₂ is taken as no richer than at 1000 K and 1 bar, and all else is at 0 K.", "Only the nearest neighbours are listed, so longer bonds may be left out.", "The remaining notes are on the crystal's structure and ground state.", "The ground state's two gaps alone don't show whether spin–orbit coupling has inverted the bands.", "Without spin–orbit coupling, the gap in r²SCAN+rVV10 of a compound of Pb, Bi or Po can be far wider than the real one, as it is in PbTe and Bi₂Te₃.", "With spin–orbit coupling a gap in r²SCAN+rVV10 is usually too narrow, unless the bands are inverted, so it needn't be nearer the real one than the gap without."], "structure": {"cell": {"a": 4.905, "c": 5.155}, "sites": [["Sr", "1a", 0, 0, 0], ["Ca", "2e", 0, 0.5, 0.5], ["Bi", "1c", 0.5, 0.5, 0], ["N", "1b", 0, 0, 0.5]], "relaxed_in": "r²SCAN+rVV10", "starting_structure": "a calculated one from the Alexandria database"}, "values": {"host_band_gap_eV": 0.83, "stable_charges": [1, 0], "further_charges_may_be_stable": true, "transition_levels": [{"charges": "+1/0", "above_valence_band_eV": 0.82, "below_conduction_band_eV": 0.01, "kind": "shallow donor"}], "formation_energy_with_fermi_level_at_valence_band_top_eV": {"+1": 0.1, "0": 0.92}, "formation_energy_with_fermi_level_in_mid_gap_eV": 0.51, "growth_for_these_energies": {"favours_the_defect": "most", "chemical_potentials_from_elements_at_0_K_eV": {"Gd": -1.1, "Ca": -0.24}, "in_equilibrium_with": ["the phases into which the crystal would decompose, in its place", "elemental Sr", "solid Ca₃BiN from the Materials Project", "solid Sr₃BiN from the Materials Project", "solid Sr₅Bi₃ from the Materials Project", "solid GdN from the Materials Project"]}}, "ground_state": {"method": "r²SCAN+rVV10", "program": "our DFT code", "energy_above_hull_meV_per_atom": 20, "magnetic_order": "none"}, "notes_on_the_results": {"notes": ["Aligned by the mean electrostatic potential, HSE06's valence-band top lies 0.32 eV below r²SCAN+rVV10's, and its conduction-band bottom 0.06 eV above r²SCAN+rVV10's, whose gap is 0.45 eV with the supercell's settings. These values leave out spin–orbit coupling, which narrows the ground state's gap by 0.30 eV. Unless it is said below, a deep level stays put while those edges move, so its depth changes by that edge's shift.", "The formation energies and levels are from single points in our DFT code with r²SCAN+rVV10, at the same k-point, on the structures that VASP relaxed: the perfect cell's and the defect's at charges of +1 and 0. The elements' energies are our DFT code's too, as the chemical potentials are. The structures, the spins, the orbitals that decide which states count and the band masses are VASP's. So are r²SCAN's own gap and band edges above. In our DFT code, Gd's seven 4f electrons are in the valence, with their spins parallel to any others.", "The level (+1/0) is shallow: no deeper state of its electron was found by a search that began in PBEsol, and a hydrogen-like model with a calculated band mass of 0.23 free-electron masses binds it by under 0.01 eV.", "At a charge of +1, it has 2 N at 2.34 Å, where Ca had 2 N at 2.45 Å.", "These energies put the crystal 20 meV per atom above its competing phases of other formulas, which is within the functional's error, so it is taken as level with them, which narrows the chemical potentials' range or fixes them.", "In VASP the 4f electrons of Gd are held in the core, so any band edge, level or trapping that they would bring is left out. At a charge of −1 the extra electrons spread widely from each of the search's usual starting structures that settled in PBEsol, whose conduction band lies too low. So two distorted starting structures were relaxed again at a k-point where that band lies 0.52 eV higher. None gave a settled structure with those electrons localised in the gap. A DX centre isn't ruled out."]}, "run_times": {"this_property": ["Our DFT code, r²SCAN single point, 2 runs (5 atoms): 6 s (5×5×5 k-mesh) and 8 s (320 k-points) on 4 vCPUs (AMD EPYC).", "Our DFT code, r²SCAN single point with band energies, 2 runs (5 atoms, 192 k-points): 6 s (bands at 3 k-points) and 10 s (bands at 113 k-points) on 4 vCPUs (AMD EPYC).", "Our DFT code, HSE06 single point (5 atoms, 128 k-points): 16 s on 16 vCPUs (Intel Xeon).", "Our DFT code, r²SCAN single point with band energies (5 atoms, 216 k-points, bands at 4 k-points): 5 s on 4 vCPUs (Intel Xeon).", "Our DFT code, r²SCAN DFPT permittivity and Born charges with their ground state (5 atoms, 5×5×5 k-mesh): 3.0 min on 4 vCPUs (Intel Xeon).", "Our DFT code, r²SCAN DFPT Γ-point phonons with their ground state (5 atoms, 5×5×5 k-mesh): 9.0 min on 4 vCPUs (Intel Xeon).", "pydefect, finite-size charge corrections, 6 runs: 2 to 3 s each on 4 vCPUs (AMD EPYC), summing to 16 s.", "Our DFT code, r²SCAN+rVV10 single point, 3 runs (50 atoms, 1 k-point): from 8 s to 1.8 min (spin-polarised, charged cell) on 4 vCPUs (Intel Xeon), summing to 2.8 min.", "Our DFT code, r²SCAN+rVV10 single point with band energies (5 atoms, 216 k-points, bands at 4 k-points): 5 s on 4 vCPUs (Intel Xeon).", "Its runs, timed or not, include those on the perfect crystal, and any on an element, but not those behind its hull of competing phases."]}}